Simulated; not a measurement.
{"material": "amorphous Ta₀.₉Ge₀.₁O₂.₄₅ on GaN", "family": "amorphous insulators on GaN and silicon carbide", "design": {"channel": "GaN", "host": "Ta", "guest": "Ge", "share": 0.1, "nitrogen": 0}, "what": "one periodic stack of amorphous Ta₀.₉Ge₀.₁O₂.₄₅ and GaN(0001), with two interfaces", "formula": "Ga120Ta28Ge3H18N120O85", "method": "Quenched from the melt with the learned potential PET-MAD, and partly relaxed in r²SCAN with the channel's inner planes held. The barriers use this stack's line-up, HSE06 edges for the channel, and dielectric-dependent PBE0 edges for the vibrating glass. The channel is two mirrored halves, whose backs are capped with hydrogen and face each other across a gap.", "check_against_measurements": {"summary": "Barriers for holes were compared with 18 photoemission values from three groups, mostly of simple oxides on GaN. A change of insulator within one group's values was 0.63 eV off, against 1.03 eV for predicting no change, but among the metal oxides alone it was hardly better than predicting no change. Barriers for electrons failed the same check (1.6 eV off, no better than no change), and oxynitrides, the interface's own dipole and the other properties are unchecked.", "properties": {"barrier for holes": {"bar": "missed, with an error in a change of 0.63 eV, where 0.5 was allowed and predicting no change gives 1.03", "least_change_taken_as_resolved": "0.65 eV"}}, "failed": {"barrier for electrons": "an error in a change of 1.63 eV, against a bar of 0.50 and 1.60 for predicting no change"}}, "known_limit": "Against 12 measured cases on GaN and SiC, ten of this method's conduction edges were within about 0.8 eV, as often high as low. MgO's was about 3 eV too low, and that of an oxide of Al and Ti 1.5 eV too high. So a change in the barrier for electrons between insulators was no better than predicting none.", "caveats": ["By our own rule, a cell is partly crystallised if its cations' strongest Bragg peak is over half a perfect crystal's. Glassy ones have 0.15 to 0.4 of it, and some lie between.", "The hybrid's gaps of these glasses can miss those of real films by about 2 eV either way. Silica's is 9.9 eV against a measured 8.9 (Afanas'ev and Stesmans, 2000), and MgO's barriers on GaN are 2.3 eV for holes and 0.1 for electrons, against a measured 1.2 and 2.8 (Supardan and colleagues, 2019)."], "against_photoemission": "This very pair wasn't compared. In the check's Ta₂O₅ on GaN, the insulator's conduction edge over the channel's valence edge is 0.78 eV above one group's measured value, and the barrier for holes is 0.44 eV above one group's measured value. This design may miss by another amount.", "quench_ps": 13.8, "partly_crystallised": false, "strongest_bragg_peak_of_the_cations": 0.224, "barriers_ev": {"electrons": 1.213, "holes": 1.403}, "r2scan_gap_at_one_k_point_ev": 2.421, "largest_force_left_ev_angstrom": 0.105, "structure_from_learned_potential": {"lattice_angstrom": [[9.567, 5.524, 0.0], [-9.567, 5.524, 0.0], [0.0, 0.0, 46.462]], "sites_fractional": [["Ga", 0.9993, 0.5023, 0.604], ["Ga", 0.1667, 0.8338, 0.6025], ["Ga", 0.0022, 0.0062, 0.6041], ["Ga", 0.1734, 0.3385, 0.6042], ["Ga", 0.3344, 0.6716, 0.604], ["Ga", 0.3366, 0.171, 0.6031], ["Ga", 0.5022, 0.5047, 0.604], ["Ga", 0.6681, 0.8396, 0.6039], ["Ga", 0.5019, 0.003, 0.6013], ["Ga", 0.6704, 0.3331, 0.6041], ["Ga", 0.8353, 0.6701, 0.6048], ["Ga", 0.8373, 0.1713, 0.6039], ["N", 0.1666, 0.6662, 0.5897], ["N", 0.3329, 0.0027, 0.5899], ["N", 0.1704, 0.1707, 0.5899], ["N", 0.3363, 0.5054, 0.5903], ["N", 0.5005, 0.8353, 0.5891], ["N", 0.5053, 0.338, 0.5905], ["N", 0.6687, 0.6716, 0.5913], ["N", 0.8349, 0.004, 0.5902], ["N", 0.6708, 0.1679, 0.5891], ["N", 0.8325, 0.5024, 0.59], ["N", 0.0006, 0.8389, 0.5903], ["N", 0.0056, 0.3379, 0.5905], ["Ga", 0.1666, 0.6659, 0.5479], ["Ga", 0.3329, 0.0003, 0.5477], ["Ga", 0.167, 0.1671, 0.548], ["Ga", 0.3335, 0.5007, 0.5482], ["Ga", 0.5, 0.8331, 0.5477], ["Ga", 0.5013, 0.3342, 0.5482], ["Ga", 0.6672, 0.6673, 0.5486], ["Ga", 0.8335, 0.0007, 0.5482], ["Ga", 0.6678, 0.1672, 0.5476], ["Ga", 0.8331, 0.5003, 0.5482], ["Ga", 0.9997, 0.8342, 0.5483], ["Ga", 0.001, 0.3342, 0.5483], ["N", 0.0, 0.5, 0.5342], ["N", 0.1667, 0.8333, 0.5342], ["N", 0.0, 0.0, 0.5342], ["N", 0.1667, 0.3333, 0.5342], ["N", 0.3333, 0.6667, 0.5342], ["N", 0.3333, 0.1667, 0.5342], ["N", 0.5, 0.5, 0.5342], ["N", 0.6667, 0.8333, 0.5342], ["N", 0.5, 0.0, 0.5342], ["N", 0.6667, 0.3333, 0.5342], ["N", 0.8333, 0.6667, 0.5342], ["N", 0.8333, 0.1667, 0.5342], ["Ga", 0.0, 0.5, 0.4921], ["Ga", 0.1667, 0.8333, 0.4921], ["Ga", 0.0, 0.0, 0.4921], ["Ga", 0.1667, 0.3333, 0.4921], ["Ga", 0.3333, 0.6667, 0.4921], ["Ga", 0.3333, 0.1667, 0.4921], ["Ga", 0.5, 0.5, 0.4921], ["Ga", 0.6667, 0.8333, 0.4921], ["Ga", 0.5, 0.0, 0.4921], ["Ga", 0.6667, 0.3333, 0.4921], ["Ga", 0.8333, 0.6667, 0.4921], ["Ga", 0.8333, 0.1667, 0.4921], ["N", 0.1667, 0.6667, 0.4783], ["N", 0.3333, 1.0, 0.4783], ["N", 0.1667, 0.1667, 0.4783], ["N", 0.3333, 0.5, 0.4783], ["N", 0.5, 0.8333, 0.4783], ["N", 0.5, 0.3333, 0.4783], ["N", 0.6667, 0.6667, 0.4783], ["N", 0.8333, 1.0, 0.4783], ["N", 0.6667, 0.1667, 0.4783], ["N", 0.8333, 0.5, 0.4783], ["N", 0.0, 0.8333, 0.4783], ["N", 1.0, 0.3333, 0.4783], ["Ga", 0.1667, 0.6667, 0.4362], ["Ga", 0.3333, 1.0, 0.4362], ["Ga", 0.1667, 0.1667, 0.4362], ["Ga", 0.3333, 0.5, 0.4362], ["Ga", 0.5, 0.8333, 0.4362], ["Ga", 0.5, 0.3333, 0.4362], ["Ga", 0.6667, 0.6667, 0.4362], ["Ga", 0.8333, 1.0, 0.4362], ["Ga", 0.6667, 0.1667, 0.4362], ["Ga", 0.8333, 0.5, 0.4362], ["Ga", 0.0, 0.8333, 0.4362], ["Ga", 1.0, 0.3333, 0.4362], ["N", 0.0, 0.5, 0.4224], ["N", 0.1667, 0.8333, 0.4224], ["N", 0.0, 0.0, 0.4224], ["N", 0.1667, 0.3333, 0.4224], ["N", 0.3333, 0.6667, 0.4224], ["N", 0.3333, 0.1667, 0.4224], ["N", 0.5, 0.5, 0.4224], ["N", 0.6667, 0.8333, 0.4224], ["N", 0.5, 0.0, 0.4224], ["N", 0.6667, 0.3333, 0.4224], ["N", 0.8333, 0.6667, 0.4224], ["N", 0.8333, 0.1667, 0.4224], ["Ga", 0.0, 0.5, 0.3803], ["Ga", 0.1667, 0.8333, 0.3803], ["Ga", 0.0, 0.0, 0.3803], ["Ga", 0.1667, 0.3333, 0.3803], ["Ga", 0.3333, 0.6667, 0.3803], ["Ga", 0.3333, 0.1667, 0.3803], ["Ga", 0.5, 0.5, 0.3803], ["Ga", 0.6667, 0.8333, 0.3803], ["Ga", 0.5, 0.0, 0.3803], ["Ga", 0.6667, 0.3333, 0.3803], ["Ga", 0.8333, 0.6667, 0.3803], ["Ga", 0.8333, 0.1667, 0.3803], ["N", 0.1667, 0.6667, 0.3665], ["N", 0.3333, 1.0, 0.3665], ["N", 0.1667, 0.1667, 0.3665], ["N", 0.3333, 0.5, 0.3665], ["N", 0.5, 0.8333, 0.3665], ["N", 0.5, 0.3333, 0.3665], ["N", 0.6667, 0.6667, 0.3665], ["N", 0.8333, 1.0, 0.3665], ["N", 0.6667, 0.1667, 0.3665], ["N", 0.8333, 0.5, 0.3665], ["N", 0.0, 0.8333, 0.3665], ["N", 1.0, 0.3333, 0.3665], ["H", 0.3333, 1.0, 0.3446], ["H", 0.1667, 0.1667, 0.3446], ["H", 0.3333, 0.5, 0.3446], ["H", 0.5, 0.8333, 0.3446], ["H", 0.6667, 0.6667, 0.3446], ["H", 0.6667, 0.1667, 0.3446], ["H", 0.8333, 0.5, 0.3446], ["H", 0.0, 0.8333, 0.3446], ["H", 1.0, 0.3333, 0.3446], ["Ga", 0.9986, 0.5003, 0.0002], ["Ga", 0.1636, 0.83, 0.9992], ["Ga", 0.0002, 0.001, 0.0007], ["Ga", 0.1695, 0.335, 0.0013], ["Ga", 0.3329, 0.6663, 0.0014], ["Ga", 0.3315, 0.1678, 0.9964], ["Ga", 0.4994, 0.4981, 0.0031], ["Ga", 0.6714, 0.8358, 0.0007], ["Ga", 0.4946, 0.9971, 0.9989], ["Ga", 0.661, 0.3272, 0.9994], ["Ga", 0.833, 0.664, 0.9994], ["Ga", 0.8302, 0.1654, 0.0017], ["N", 0.1651, 0.6656, 0.0146], ["N", 0.3288, 0.0006, 0.0126], ["N", 0.1683, 0.1661, 0.0137], ["N", 0.3349, 0.5026, 0.0151], ["N", 0.5028, 0.8351, 0.0133], ["N", 0.4954, 0.328, 0.0137], ["N", 0.669, 0.6677, 0.0146], ["N", 0.8348, 0.001, 0.0149], ["N", 0.6618, 0.162, 0.0141], ["N", 0.827, 0.495, 0.0135], ["N", 0.9981, 0.8321, 0.013], ["N", 0.0001, 0.3336, 0.0133], ["Ga", 0.1664, 0.6668, 0.056], ["Ga", 0.3326, 0.0007, 0.0549], ["Ga", 0.1679, 0.1664, 0.0556], ["Ga", 0.3336, 0.5007, 0.0566], ["Ga", 0.5009, 0.8343, 0.0556], ["Ga", 0.4989, 0.3312, 0.0556], ["Ga", 0.6679, 0.6674, 0.0561], ["Ga", 0.8337, 0.9999, 0.0563], ["Ga", 0.6655, 0.1658, 0.0558], ["Ga", 0.8319, 0.4992, 0.0555], ["Ga", 0.9999, 0.833, 0.0554], ["Ga", 0.0003, 0.3337, 0.0557], ["N", 0.0, 0.5, 0.0697], ["N", 0.1667, 0.8333, 0.0697], ["N", 0.0, 0.0, 0.0697], ["N", 0.1667, 0.3333, 0.0697], ["N", 0.3333, 0.6667, 0.0697], ["N", 0.3333, 0.1667, 0.0697], ["N", 0.5, 0.5, 0.0697], ["N", 0.6667, 0.8333, 0.0697], ["N", 0.5, 0.0, 0.0697], ["N", 0.6667, 0.3333, 0.0697], ["N", 0.8333, 0.6667, 0.0697], ["N", 0.8333, 0.1667, 0.0697], ["Ga", 0.0, 0.5, 0.1118], ["Ga", 0.1667, 0.8333, 0.1118], ["Ga", 0.0, 0.0, 0.1118], ["Ga", 0.1667, 0.3333, 0.1118], ["Ga", 0.3333, 0.6667, 0.1118], ["Ga", 0.3333, 0.1667, 0.1118], ["Ga", 0.5, 0.5, 0.1118], ["Ga", 0.6667, 0.8333, 0.1118], ["Ga", 0.5, 0.0, 0.1118], ["Ga", 0.6667, 0.3333, 0.1118], ["Ga", 0.8333, 0.6667, 0.1118], ["Ga", 0.8333, 0.1667, 0.1118], ["N", 0.1667, 0.6667, 0.1256], ["N", 0.3333, 1.0, 0.1256], ["N", 0.1667, 0.1667, 0.1256], ["N", 0.3333, 0.5, 0.1256], ["N", 0.5, 0.8333, 0.1256], ["N", 0.5, 0.3333, 0.1256], ["N", 0.6667, 0.6667, 0.1256], ["N", 0.8333, 1.0, 0.1256], ["N", 0.6667, 0.1667, 0.1256], ["N", 0.8333, 0.5, 0.1256], ["N", 0.0, 0.8333, 0.1256], ["N", 1.0, 0.3333, 0.1256], ["Ga", 0.1667, 0.6667, 0.1677], ["Ga", 0.3333, 1.0, 0.1677], ["Ga", 0.1667, 0.1667, 0.1677], ["Ga", 0.3333, 0.5, 0.1677], ["Ga", 0.5, 0.8333, 0.1677], ["Ga", 0.5, 0.3333, 0.1677], ["Ga", 0.6667, 0.6667, 0.1677], ["Ga", 0.8333, 1.0, 0.1677], ["Ga", 0.6667, 0.1667, 0.1677], ["Ga", 0.8333, 0.5, 0.1677], ["Ga", 0.0, 0.8333, 0.1677], ["Ga", 1.0, 0.3333, 0.1677], ["N", 0.0, 0.5, 0.1815], ["N", 0.1667, 0.8333, 0.1815], ["N", 0.0, 0.0, 0.1815], ["N", 0.1667, 0.3333, 0.1815], ["N", 0.3333, 0.6667, 0.1815], ["N", 0.3333, 0.1667, 0.1815], ["N", 0.5, 0.5, 0.1815], ["N", 0.6667, 0.8333, 0.1815], ["N", 0.5, 0.0, 0.1815], ["N", 0.6667, 0.3333, 0.1815], ["N", 0.8333, 0.6667, 0.1815], ["N", 0.8333, 0.1667, 0.1815], ["Ga", 0.0, 0.5, 0.2236], ["Ga", 0.1667, 0.8333, 0.2236], ["Ga", 0.0, 0.0, 0.2236], ["Ga", 0.1667, 0.3333, 0.2236], ["Ga", 0.3333, 0.6667, 0.2236], ["Ga", 0.3333, 0.1667, 0.2236], ["Ga", 0.5, 0.5, 0.2236], ["Ga", 0.6667, 0.8333, 0.2236], ["Ga", 0.5, 0.0, 0.2236], ["Ga", 0.6667, 0.3333, 0.2236], ["Ga", 0.8333, 0.6667, 0.2236], ["Ga", 0.8333, 0.1667, 0.2236], ["N", 0.1667, 0.6667, 0.2374], ["N", 0.3333, 1.0, 0.2374], ["N", 0.1667, 0.1667, 0.2374], ["N", 0.3333, 0.5, 0.2374], ["N", 0.5, 0.8333, 0.2374], ["N", 0.5, 0.3333, 0.2374], ["N", 0.6667, 0.6667, 0.2374], ["N", 0.8333, 1.0, 0.2374], ["N", 0.6667, 0.1667, 0.2374], ["N", 0.8333, 0.5, 0.2374], ["N", 0.0, 0.8333, 0.2374], ["N", 1.0, 0.3333, 0.2374], ["H", 0.3333, 1.0, 0.2593], ["H", 0.1667, 0.1667, 0.2593], ["H", 0.3333, 0.5, 0.2593], ["H", 0.5, 0.8333, 0.2593], ["H", 0.6667, 0.6667, 0.2593], ["H", 0.6667, 0.1667, 0.2593], ["H", 0.8333, 0.5, 0.2593], ["H", 0.0, 0.8333, 0.2593], ["H", 1.0, 0.3333, 0.2593], ["O", 0.1906, 0.2329, 0.6913], ["Ta", 0.0163, 0.1883, 0.6676], ["Ta", 0.6229, 0.5544, 0.8019], ["O", 0.8517, 0.5753, 0.861], ["Ta", 0.004, 0.6948, 0.6664], ["O", 0.5323, 0.3202, 0.6822], ["O", 0.437, 0.1101, 0.8185], ["O", 0.2775, 0.367, 0.7718], ["O", 0.2879, 0.1695, 0.7361], ["O", 0.4349, 0.4451, 0.7098], ["O", 0.4785, 0.4942, 0.644], ["Ta", 0.2689, 0.3289, 0.7322], ["O", 0.5773, 0.762, 0.8711], ["O", 0.7763, 0.964, 0.907], ["O", 0.6577, 0.8667, 0.6431], ["Ge", 0.6759, 0.4356, 0.7039], ["Ta", 0.74, 0.2518, 0.7507], ["O", 0.8408, 0.4879, 0.6878], ["O", 0.4957, 0.0012, 0.6409], ["O", 0.5022, 0.6565, 0.9228], ["O", 0.7054, 0.6035, 0.7089], ["O", 0.1453, 0.7979, 0.6411], ["O", 0.443, 0.9774, 0.9597], ["O", 0.3349, 0.1805, 0.9543], ["O", 0.5998, 0.5608, 0.7625], ["Ta", 0.6538, 0.6567, 0.9427], ["O", 0.9062, 0.073, 0.6977], ["O", 0.9781, 0.5144, 0.9619], ["O", 0.1438, 0.6623, 0.9155], ["O", 0.3502, 0.3885, 0.907], ["O", 0.6161, 0.0896, 0.9139], ["O", 0.0268, 0.9777, 0.7361], ["O", 0.515, 0.7111, 0.695], ["Ta", 0.1586, 0.9496, 0.8906], ["O", 0.2618, 0.34, 0.8364], ["O", 0.8547, 0.6788, 0.644], ["O", 0.1484, 0.802, 0.9598], ["O", 0.6784, 0.2904, 0.6425], ["O", 0.7037, 0.2194, 0.6907], ["O", 0.6375, 0.3344, 0.7357], ["Ta", 0.1873, 0.9851, 0.7175], ["O", 0.7161, 0.2499, 0.7906], ["O", 0.5423, 0.2856, 0.9038], ["Ta", 0.2057, 0.4869, 0.835], ["Ta", 0.6046, 0.9338, 0.8901], ["O", 0.3134, 0.9795, 0.9127], ["O", 0.081, 0.5643, 0.8381], ["O", 0.2747, 0.1075, 0.8612], ["O", 0.1292, 0.0831, 0.9074], ["O", 0.5931, 0.7022, 0.8112], ["O", 0.617, 0.0318, 0.8567], ["O", 0.8113, 0.1394, 0.9625], ["Ta", 0.9893, 0.67, 0.8328], ["O", 0.4953, 0.3663, 0.81], ["O", 0.3538, 0.7023, 0.6434], ["Ta", 0.2278, 0.2559, 0.9318], ["O", 0.1958, 0.3324, 0.6444], ["O", 0.36, 0.198, 0.6432], ["O", 0.6056, 0.9766, 0.8033], ["O", 0.0616, 0.7407, 0.7946], ["Ta", 0.4909, 0.7884, 0.7933], ["O", 0.0381, 0.2362, 0.9225], ["Ge", 0.8416, 0.3443, 0.6646], ["Ta", 0.2997, 0.796, 0.9373], ["O", 0.9129, 0.0603, 0.7803], ["O", 0.9695, 0.5004, 0.6434], ["O", 0.621, 0.2698, 0.9614], ["O", 0.0893, 0.834, 0.8536], ["O", 0.6726, 0.5904, 0.9055], ["O", 0.5132, 0.9629, 0.6917], ["O", 0.2308, 0.476, 0.7166], ["Ta", 0.6117, 0.1429, 0.8248], ["O", 0.6736, 0.2986, 0.8512], ["O", 0.7415, 0.0903, 0.7416], ["O", 0.8289, 0.4792, 0.9113], ["O", 0.8332, 0.6632, 0.9581], ["O", 0.7082, 0.8326, 0.9612], ["O", 0.0019, 0.0517, 0.6426], ["Ta", 0.0899, 0.2191, 0.7865], ["O", 0.8749, 0.2108, 0.6438], ["O", 0.221, 0.8795, 0.7428], ["O", 0.3449, 0.8308, 0.7886], ["O", 0.3313, 0.6866, 0.9623], ["Ta", 0.3258, 0.2131, 0.8282], ["O", 0.0606, 0.2318, 0.744], ["Ta", 0.4822, 0.5757, 0.8857], ["O", 0.051, 0.8504, 0.6909], ["Ta", 0.5065, 0.1518, 0.9331], ["O", 0.3071, 0.5487, 0.8695], ["O", 0.0534, 0.3311, 0.8106], ["O", 0.9878, 0.3489, 0.687], ["Ta", 0.6882, 0.4367, 0.8807], ["O", 0.0087, 0.7991, 0.9096], ["Ta", 0.3696, 0.3417, 0.6667], ["Ta", 0.5874, 0.6607, 0.7275], ["O", 0.3418, 0.0553, 0.6908], ["O", 0.9139, 0.3894, 0.7426], ["Ta", 0.9691, 0.626, 0.9329], ["O", 0.4261, 0.8295, 0.9055], ["O", 0.1762, 0.1187, 0.8021], ["O", 0.2203, 0.3515, 0.9637], ["O", 0.1464, 0.6078, 0.7528], ["Ge", 0.1879, 0.7595, 0.7707], ["Ta", 0.0809, 0.501, 0.7177], ["Ta", 0.5046, 0.8247, 0.6659], ["O", 0.8067, 0.6101, 0.81], ["Ta", 0.8846, 0.0244, 0.7381], ["O", 0.1164, 0.6444, 0.6932], ["Ta", 0.5215, 0.1246, 0.6726], ["Ta", 0.8952, 0.0747, 0.9379], ["O", 0.7451, 0.8353, 0.7335], ["O", 0.5385, 0.5064, 0.9644], ["O", 0.5581, 0.4856, 0.8608], ["O", 0.0056, 0.03, 0.9612], ["O", 0.33, 0.6104, 0.8101], ["O", 0.5005, 0.7352, 0.7563]]}, "structure_after_r2scan": {"lattice_angstrom": [[9.567, 5.524, 0.0], [-9.567, 5.524, 0.0], [0.0, 0.0, 46.462]], "sites_fractional": [["Ga", 0.0007, 0.502, 0.6038], ["Ga", 0.1685, 0.835, 0.6022], ["Ga", 0.0036, 0.0063, 0.6043], ["Ga", 0.1746, 0.338, 0.6046], ["Ga", 0.3363, 0.6723, 0.604], ["Ga", 0.3392, 0.1718, 0.604], ["Ga", 0.5035, 0.5049, 0.6039], ["Ga", 0.67, 0.8407, 0.6035], ["Ga", 0.5033, 0.0035, 0.6008], ["Ga", 0.6724, 0.3343, 0.6042], ["Ga", 0.8376, 0.6701, 0.6053], ["Ga", 0.8382, 0.1707, 0.604], ["N", 0.1681, 0.6669, 0.5898], ["N", 0.3348, 0.004, 0.5898], ["N", 0.1727, 0.1708, 0.5902], ["N", 0.3372, 0.5055, 0.5904], ["N", 0.5022, 0.836, 0.5889], ["N", 0.5069, 0.3386, 0.5905], ["N", 0.6708, 0.6721, 0.5915], ["N", 0.8373, 0.005, 0.59], ["N", 0.6727, 0.1692, 0.5891], ["N", 0.8343, 0.503, 0.5899], ["N", 0.0017, 0.839, 0.5904], ["N", 0.0069, 0.3374, 0.5906], ["Ga", 0.1668, 0.666, 0.548], ["Ga", 0.3331, 0.0008, 0.5477], ["Ga", 0.1674, 0.1672, 0.5483], ["Ga", 0.3334, 0.5006, 0.5483], ["Ga", 0.5001, 0.8331, 0.5475], ["Ga", 0.5013, 0.3341, 0.5483], ["Ga", 0.6676, 0.6674, 0.5487], ["Ga", 0.8339, 0.0009, 0.5481], ["Ga", 0.6682, 0.1675, 0.5476], ["Ga", 0.8332, 0.5005, 0.5483], ["Ga", 0.9995, 0.8341, 0.5483], ["Ga", 0.0013, 0.3341, 0.5484], ["N", 0.0, 0.5, 0.5342], ["N", 0.1667, 0.8333, 0.5342], ["N", 0.0, 0.0, 0.5342], ["N", 0.1667, 0.3333, 0.5342], ["N", 0.3333, 0.6667, 0.5342], ["N", 0.3333, 0.1667, 0.5342], ["N", 0.5, 0.5, 0.5342], ["N", 0.6667, 0.8333, 0.5342], ["N", 0.5, 0.0, 0.5342], ["N", 0.6667, 0.3333, 0.5342], ["N", 0.8333, 0.6667, 0.5342], ["N", 0.8333, 0.1667, 0.5342], ["Ga", 0.0, 0.5, 0.4921], ["Ga", 0.1667, 0.8333, 0.4921], ["Ga", 0.0, 0.0, 0.4921], ["Ga", 0.1667, 0.3333, 0.4921], ["Ga", 0.3333, 0.6667, 0.4921], ["Ga", 0.3333, 0.1667, 0.4921], ["Ga", 0.5, 0.5, 0.4921], ["Ga", 0.6667, 0.8333, 0.4921], ["Ga", 0.5, 0.0, 0.4921], ["Ga", 0.6667, 0.3333, 0.4921], ["Ga", 0.8333, 0.6667, 0.4921], ["Ga", 0.8333, 0.1667, 0.4921], ["N", 0.1667, 0.6667, 0.4783], ["N", 0.3333, 1.0, 0.4783], ["N", 0.1667, 0.1667, 0.4783], ["N", 0.3333, 0.5, 0.4783], ["N", 0.5, 0.8333, 0.4783], ["N", 0.5, 0.3333, 0.4783], ["N", 0.6667, 0.6667, 0.4783], ["N", 0.8333, 1.0, 0.4783], ["N", 0.6667, 0.1667, 0.4783], ["N", 0.8333, 0.5, 0.4783], ["N", 0.0, 0.8333, 0.4783], ["N", 1.0, 0.3333, 0.4783], ["Ga", 0.1667, 0.6667, 0.4362], ["Ga", 0.3333, 1.0, 0.4362], ["Ga", 0.1667, 0.1667, 0.4362], ["Ga", 0.3333, 0.5, 0.4362], ["Ga", 0.5, 0.8333, 0.4362], ["Ga", 0.5, 0.3333, 0.4362], ["Ga", 0.6667, 0.6667, 0.4362], ["Ga", 0.8333, 1.0, 0.4362], ["Ga", 0.6667, 0.1667, 0.4362], ["Ga", 0.8333, 0.5, 0.4362], ["Ga", 0.0, 0.8333, 0.4362], ["Ga", 1.0, 0.3333, 0.4362], ["N", 0.0, 0.5, 0.4224], ["N", 0.1667, 0.8333, 0.4224], ["N", 0.0, 0.0, 0.4224], ["N", 0.1667, 0.3333, 0.4224], ["N", 0.3333, 0.6667, 0.4224], ["N", 0.3333, 0.1667, 0.4224], ["N", 0.5, 0.5, 0.4224], ["N", 0.6667, 0.8333, 0.4224], ["N", 0.5, 0.0, 0.4224], ["N", 0.6667, 0.3333, 0.4224], ["N", 0.8333, 0.6667, 0.4224], ["N", 0.8333, 0.1667, 0.4224], ["Ga", 0.0, 0.5, 0.3803], ["Ga", 0.1667, 0.8333, 0.3803], ["Ga", 0.0, 0.0, 0.3803], ["Ga", 0.1667, 0.3333, 0.3803], ["Ga", 0.3333, 0.6667, 0.3803], ["Ga", 0.3333, 0.1667, 0.3803], ["Ga", 0.5, 0.5, 0.3803], ["Ga", 0.6667, 0.8333, 0.3803], ["Ga", 0.5, 0.0, 0.3803], ["Ga", 0.6667, 0.3333, 0.3803], ["Ga", 0.8333, 0.6667, 0.3803], ["Ga", 0.8333, 0.1667, 0.3803], ["N", 0.1667, 0.6667, 0.3665], ["N", 0.3333, 1.0, 0.3665], ["N", 0.1667, 0.1667, 0.3665], ["N", 0.3333, 0.5, 0.3665], ["N", 0.5, 0.8333, 0.3665], ["N", 0.5, 0.3333, 0.3665], ["N", 0.6667, 0.6667, 0.3665], ["N", 0.8333, 1.0, 0.3665], ["N", 0.6667, 0.1667, 0.3665], ["N", 0.8333, 0.5, 0.3665], ["N", 0.0, 0.8333, 0.3665], ["N", 1.0, 0.3333, 0.3665], ["H", 0.3333, 1.0, 0.3446], ["H", 0.1667, 0.1667, 0.3446], ["H", 0.3333, 0.5, 0.3446], ["H", 0.5, 0.8333, 0.3446], ["H", 0.6667, 0.6667, 0.3446], ["H", 0.6667, 0.1667, 0.3446], ["H", 0.8333, 0.5, 0.3446], ["H", 0.0, 0.8333, 0.3446], ["H", 1.0, 0.3333, 0.3446], ["Ga", 0.9949, 0.4968, 1.0], ["Ga", 0.161, 0.8269, 0.9991], ["Ga", 0.9981, 0.9989, 0.0006], ["Ga", 0.1653, 0.3318, 0.0019], ["Ga", 0.3299, 0.663, 0.0013], ["Ga", 0.3281, 0.1642, 0.9967], ["Ga", 0.4974, 0.4958, 0.003], ["Ga", 0.6694, 0.8325, 0.0006], ["Ga", 0.4917, 0.9935, 0.9989], ["Ga", 0.6574, 0.3223, 0.9988], ["Ga", 0.8299, 0.6605, 0.999], ["Ga", 0.8268, 0.1618, 0.0018], ["N", 0.1622, 0.6623, 0.0144], ["N", 0.3264, 0.9974, 0.0126], ["N", 0.1657, 0.1636, 0.014], ["N", 0.3324, 0.4993, 0.0149], ["N", 0.5004, 0.8317, 0.0131], ["N", 0.4936, 0.3257, 0.0135], ["N", 0.6671, 0.665, 0.0145], ["N", 0.8327, 0.9979, 0.0149], ["N", 0.6587, 0.1586, 0.0141], ["N", 0.8237, 0.4919, 0.0132], ["N", 0.9953, 0.8291, 0.0127], ["N", 0.996, 0.3305, 0.0135], ["Ga", 0.1659, 0.6664, 0.0559], ["Ga", 0.3322, 0.0003, 0.0549], ["Ga", 0.1675, 0.166, 0.0557], ["Ga", 0.3334, 0.5004, 0.0565], ["Ga", 0.5006, 0.834, 0.0555], ["Ga", 0.4988, 0.331, 0.0555], ["Ga", 0.6677, 0.6671, 0.0561], ["Ga", 0.8335, 0.9996, 0.0563], ["Ga", 0.665, 0.1655, 0.0558], ["Ga", 0.8314, 0.4988, 0.0553], ["Ga", 0.9994, 0.8326, 0.0553], ["Ga", 0.9995, 0.3334, 0.0558], ["N", 0.0, 0.5, 0.0697], ["N", 0.1667, 0.8333, 0.0697], ["N", 0.0, 0.0, 0.0697], ["N", 0.1667, 0.3333, 0.0697], ["N", 0.3333, 0.6667, 0.0697], ["N", 0.3333, 0.1667, 0.0697], ["N", 0.5, 0.5, 0.0697], ["N", 0.6667, 0.8333, 0.0697], ["N", 0.5, 0.0, 0.0697], ["N", 0.6667, 0.3333, 0.0697], ["N", 0.8333, 0.6667, 0.0697], ["N", 0.8333, 0.1667, 0.0697], ["Ga", 0.0, 0.5, 0.1118], ["Ga", 0.1667, 0.8333, 0.1118], ["Ga", 0.0, 0.0, 0.1118], ["Ga", 0.1667, 0.3333, 0.1118], ["Ga", 0.3333, 0.6667, 0.1118], ["Ga", 0.3333, 0.1667, 0.1118], ["Ga", 0.5, 0.5, 0.1118], ["Ga", 0.6667, 0.8333, 0.1118], ["Ga", 0.5, 0.0, 0.1118], ["Ga", 0.6667, 0.3333, 0.1118], ["Ga", 0.8333, 0.6667, 0.1118], ["Ga", 0.8333, 0.1667, 0.1118], ["N", 0.1667, 0.6667, 0.1256], ["N", 0.3333, 1.0, 0.1256], ["N", 0.1667, 0.1667, 0.1256], ["N", 0.3333, 0.5, 0.1256], ["N", 0.5, 0.8333, 0.1256], ["N", 0.5, 0.3333, 0.1256], ["N", 0.6667, 0.6667, 0.1256], ["N", 0.8333, 1.0, 0.1256], ["N", 0.6667, 0.1667, 0.1256], ["N", 0.8333, 0.5, 0.1256], ["N", 0.0, 0.8333, 0.1256], ["N", 1.0, 0.3333, 0.1256], ["Ga", 0.1667, 0.6667, 0.1677], ["Ga", 0.3333, 1.0, 0.1677], ["Ga", 0.1667, 0.1667, 0.1677], ["Ga", 0.3333, 0.5, 0.1677], ["Ga", 0.5, 0.8333, 0.1677], ["Ga", 0.5, 0.3333, 0.1677], ["Ga", 0.6667, 0.6667, 0.1677], ["Ga", 0.8333, 1.0, 0.1677], ["Ga", 0.6667, 0.1667, 0.1677], ["Ga", 0.8333, 0.5, 0.1677], ["Ga", 0.0, 0.8333, 0.1677], ["Ga", 1.0, 0.3333, 0.1677], ["N", 0.0, 0.5, 0.1815], ["N", 0.1667, 0.8333, 0.1815], ["N", 0.0, 0.0, 0.1815], ["N", 0.1667, 0.3333, 0.1815], ["N", 0.3333, 0.6667, 0.1815], ["N", 0.3333, 0.1667, 0.1815], ["N", 0.5, 0.5, 0.1815], ["N", 0.6667, 0.8333, 0.1815], ["N", 0.5, 0.0, 0.1815], ["N", 0.6667, 0.3333, 0.1815], ["N", 0.8333, 0.6667, 0.1815], ["N", 0.8333, 0.1667, 0.1815], ["Ga", 0.0, 0.5, 0.2236], ["Ga", 0.1667, 0.8333, 0.2236], ["Ga", 0.0, 0.0, 0.2236], ["Ga", 0.1667, 0.3333, 0.2236], ["Ga", 0.3333, 0.6667, 0.2236], ["Ga", 0.3333, 0.1667, 0.2236], ["Ga", 0.5, 0.5, 0.2236], ["Ga", 0.6667, 0.8333, 0.2236], ["Ga", 0.5, 0.0, 0.2236], ["Ga", 0.6667, 0.3333, 0.2236], ["Ga", 0.8333, 0.6667, 0.2236], ["Ga", 0.8333, 0.1667, 0.2236], ["N", 0.1667, 0.6667, 0.2374], ["N", 0.3333, 1.0, 0.2374], ["N", 0.1667, 0.1667, 0.2374], ["N", 0.3333, 0.5, 0.2374], ["N", 0.5, 0.8333, 0.2374], ["N", 0.5, 0.3333, 0.2374], ["N", 0.6667, 0.6667, 0.2374], ["N", 0.8333, 1.0, 0.2374], ["N", 0.6667, 0.1667, 0.2374], ["N", 0.8333, 0.5, 0.2374], ["N", 0.0, 0.8333, 0.2374], ["N", 1.0, 0.3333, 0.2374], ["H", 0.3333, 1.0, 0.2593], ["H", 0.1667, 0.1667, 0.2593], ["H", 0.3333, 0.5, 0.2593], ["H", 0.5, 0.8333, 0.2593], ["H", 0.6667, 0.6667, 0.2593], ["H", 0.6667, 0.1667, 0.2593], ["H", 0.8333, 0.5, 0.2593], ["H", 0.0, 0.8333, 0.2593], ["H", 1.0, 0.3333, 0.2593], ["O", 0.1891, 0.2345, 0.6918], ["Ta", 0.0155, 0.1819, 0.6685], ["Ta", 0.621, 0.5353, 0.7968], ["O", 0.8242, 0.5636, 0.8571], ["Ta", 0.0153, 0.6988, 0.6663], ["O", 0.5338, 0.3209, 0.6838], ["O", 0.4319, 0.092, 0.8185], ["O", 0.2831, 0.3665, 0.7726], ["O", 0.2962, 0.178, 0.7354], ["O", 0.421, 0.45, 0.7065], ["O", 0.48, 0.4938, 0.6438], ["Ta", 0.2675, 0.332, 0.733], ["O", 0.5493, 0.7331, 0.8691], ["O", 0.7595, 0.9352, 0.9069], ["O", 0.6634, 0.8741, 0.6424], ["Ge", 0.6854, 0.4268, 0.7048], ["Ta", 0.7384, 0.2333, 0.751], ["O", 0.8585, 0.4884, 0.6907], ["O", 0.4984, 0.0043, 0.6404], ["O", 0.4978, 0.654, 0.922], ["O", 0.7016, 0.5913, 0.7068], ["O", 0.1534, 0.8064, 0.6409], ["O", 0.4344, 0.9629, 0.9599], ["O", 0.3198, 0.1694, 0.9554], ["O", 0.5864, 0.5357, 0.758], ["Ta", 0.6479, 0.6509, 0.9415], ["O", 0.912, 0.0696, 0.6995], ["O", 0.9672, 0.5024, 0.9616], ["O", 0.1339, 0.6489, 0.9155], ["O", 0.3372, 0.3742, 0.9102], ["O", 0.608, 0.0686, 0.9143], ["O", 0.0326, 0.9707, 0.7374], ["O", 0.5317, 0.7237, 0.6938], ["Ta", 0.1495, 0.938, 0.8906], ["O", 0.2273, 0.3055, 0.8297], ["O", 0.8608, 0.6765, 0.6444], ["O", 0.1414, 0.7918, 0.9599], ["O", 0.683, 0.2961, 0.6429], ["O", 0.7052, 0.2256, 0.6913], ["O", 0.6483, 0.3321, 0.7373], ["Ta", 0.1944, 0.9901, 0.7185], ["O", 0.712, 0.2277, 0.7912], ["O", 0.5357, 0.2687, 0.9036], ["Ta", 0.1865, 0.4687, 0.8339], ["Ta", 0.5892, 0.9043, 0.8892], ["O", 0.3056, 0.9712, 0.9132], ["O", 0.071, 0.5581, 0.8367], ["O", 0.2639, 0.0924, 0.8601], ["O", 0.1204, 0.0725, 0.9065], ["O", 0.5918, 0.6801, 0.8077], ["O", 0.6142, 0.0137, 0.857], ["O", 0.7972, 0.1245, 0.963], ["Ta", 0.9779, 0.6615, 0.8315], ["O", 0.4925, 0.3546, 0.8096], ["O", 0.3599, 0.7047, 0.6432], ["Ta", 0.2082, 0.2365, 0.9335], ["O", 0.1974, 0.3278, 0.6446], ["O", 0.371, 0.1988, 0.6439], ["O", 0.5861, 0.95, 0.8036], ["O", 0.0708, 0.7665, 0.7971], ["Ta", 0.4799, 0.7637, 0.7922], ["O", 0.0157, 0.2124, 0.9222], ["Ge", 0.8465, 0.3424, 0.6642], ["Ta", 0.2904, 0.7839, 0.9374], ["O", 0.922, 0.0537, 0.7823], ["O", 0.9716, 0.4982, 0.6431], ["O", 0.6097, 0.255, 0.9614], ["O", 0.0717, 0.8171, 0.8551], ["O", 0.6553, 0.5723, 0.9049], ["O", 0.5183, 0.9696, 0.6913], ["O", 0.2168, 0.4813, 0.7242], ["Ta", 0.6067, 0.1239, 0.825], ["O", 0.6655, 0.2799, 0.8514], ["O", 0.7371, 0.0687, 0.7423], ["O", 0.8225, 0.4721, 0.9092], ["O", 0.825, 0.653, 0.9577], ["O", 0.7078, 0.8288, 0.961], ["O", 0.0018, 0.0468, 0.643], ["Ta", 0.1008, 0.2164, 0.7889], ["O", 0.873, 0.2055, 0.644], ["O", 0.2456, 0.9005, 0.7446], ["O", 0.3242, 0.7854, 0.7848], ["O", 0.324, 0.6748, 0.9621], ["Ta", 0.323, 0.1956, 0.8268], ["O", 0.0671, 0.2194, 0.7459], ["Ta", 0.4603, 0.5489, 0.8865], ["O", 0.0591, 0.846, 0.6923], ["Ta", 0.5017, 0.1342, 0.9323], ["O", 0.2803, 0.505, 0.8694], ["O", 0.0409, 0.3296, 0.8074], ["O", 0.991, 0.3448, 0.6864], ["Ta", 0.6754, 0.4202, 0.8796], ["O", 0.0008, 0.79, 0.9108], ["Ta", 0.3722, 0.345, 0.6672], ["Ta", 0.5947, 0.6606, 0.7255], ["O", 0.3435, 0.0565, 0.6905], ["O", 0.9158, 0.3587, 0.7433], ["Ta", 0.9596, 0.614, 0.9323], ["O", 0.4086, 0.8148, 0.9042], ["O", 0.1871, 0.1016, 0.7989], ["O", 0.1974, 0.339, 0.9637], ["O", 0.0797, 0.6165, 0.7487], ["Ge", 0.1726, 0.7629, 0.7697], ["Ta", 0.0668, 0.5008, 0.7167], ["Ta", 0.5105, 0.8323, 0.665], ["O", 0.8062, 0.5904, 0.804], ["Ta", 0.8898, 0.019, 0.7405], ["O", 0.1306, 0.642, 0.6896], ["Ta", 0.521, 0.1275, 0.6721], ["Ta", 0.8742, 0.0529, 0.9384], ["O", 0.7544, 0.8255, 0.7359], ["O", 0.5311, 0.5059, 0.9641], ["O", 0.5243, 0.4467, 0.8628], ["O", 0.0009, 0.0259, 0.9609], ["O", 0.3289, 0.5947, 0.8127], ["O", 0.4965, 0.7163, 0.7548]]}, "definitions": "The barrier for holes is the channel's valence edge less the insulator's, and that for electrons is the insulator's conduction edge less the channel's. By our own rule, the glass's valence edge passes over one filled level for every 20 anions, which in oxides usually puts it 0.2 to 0.7 eV under the highest, and with nitrogen can put it further. Its conduction edge passes over up to as many empty levels that are spread over fewer than ten atoms.", "run_times": ["r²SCAN and HSE06 on the channel's crystal (4 atoms): 11 s on 16 vCPUs (Intel Xeon).", "melt, quench and vibrations of the glass with PET-MAD, 6 runs (100 atoms): 2,168 to 2,248 s each on 4 vCPUs (AMD EPYC).", "r²SCAN relaxation of the glass in the DFT code, 6 runs (100 atoms): 132 to 803 s each on 16 vCPUs (AMD EPYC, Intel Xeon).", "levels of the glass in the DFT code, once with HSE06 and twice with dielectric-dependent PBE0, 6 runs (100 atoms): 270 to 568 s each on 16 vCPUs (AMD EPYC, Intel Xeon).", "melt and quench of the insulator on the channel with PET-MAD, 10 runs (284 atoms): 1,130 to 1,879 s each on 16 vCPUs (AMD EPYC).", "r²SCAN relaxation of the stack in the DFT code, 10 runs (374 atoms): 393 to 1,088 s each on 16 vCPUs (AMD EPYC, Intel Xeon)."]}